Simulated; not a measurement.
{"formula": "C16H18Cu3N2O18P4", "space_group": "P-1", "property": "effective masses", "method": {"name": "r²SCAN+rVV10 without spin–orbit coupling or phonons, as the bare bands' conductivity masses, averaged over each edge's carriers at 300 K", "program": "The DFT code and BoltzTraP2 26.3.1"}, "notes": ["A carrier's mass is the harmonic mean over directions.", "The distance to the next band is the least at one k-point, among the states within 0.1 eV of the edge.", "The moments are held in their order, which a real crystal may have lost at 300 K. Another order, even of nearly the same energy, can halve or double a heavy mass.", "Values are capped at 50 mₑ. A heavier mass is only rough, and the interpolation's noise can make it far too light.", "The remaining notes are on the crystal's structure and ground state.", "r²SCAN binds monovalent Cu in oxides too weakly against divalent Cu and the metal, by about 0.1 eV for each Cu atom in our test against measurement. So it makes Cu₂O unstable against CuO and Cu, though the real one is stable.", "Without a U, the gap in r²SCAN+rVV10 of a compound with moments on an open d shell can be several times too narrow.", "r²SCAN+rVV10 can choose the wrong magnetic order, or give one to a crystal that really has none."], "caution": "Some of these results are doubtful; see the notes after them.", "structure": {"cell": {"a": 8.286, "b": 8.754, "c": 9.615, "alpha": 109.36, "beta": 100.13, "gamma": 108.46}, "sites": [["N", "2i", 0.2433, 0.5332, 0.1084], ["H", "2i", 0.1286, 0.5056, 0.6126], ["H", "2i", 0.1528, 0.8949, 0.4765], ["H", "2i", 0.157, 0.4098, 0.0922], ["H", "2i", 0.2098, 0.6483, 0.3216], ["H", "2i", 0.2823, 0.43, 0.8956], ["H", "2i", 0.3506, 0.9708, 0.922], ["H", "2i", 0.4236, 0.8638, 0.7698], ["H", "2i", 0.4246, 0.9504, 0.3728], ["H", "2i", 0.4918, 0.2824, 0.0644], ["Cu", "1a", 0, 0, 0], ["Cu", "2i", 0.2739, 0.2444, 0.5227], ["C", "2i", 0.1905, 0.9022, 0.6897], ["C", "2i", 0.279, 0.673, 0.2406], ["C", "2i", 0.3214, 0.5483, 0], ["C", "2i", 0.3735, 0.9663, 0.8126], ["C", "2i", 0.4002, 0.8379, 0.2682], ["C", "2i", 0.4459, 0.71, 0.0244], ["C", "2i", 0.4842, 0.4402, 0.4154], ["C", "2i", 0.4897, 0.8584, 0.1605], ["P", "2i", 0.0328, 0.7084, 0.7029], ["P", "2i", 0.0955, 0.071, 0.7282], ["O", "2i", 0.0097, 0.2262, 0.1457], ["O", "2i", 0.0992, 0.0119, 0.3765], ["O", "2i", 0.1131, 0.1374, 0.9009], ["O", "2i", 0.1248, 0.3898, 0.4444], ["O", "2i", 0.1327, 0.5864, 0.7173], ["O", "2i", 0.2098, 0.2228, 0.6979], ["O", "2i", 0.2139, 0.8502, 0.5409], ["O", "2i", 0.3979, 0.2768, 0.3704], ["O", "2i", 0.4527, 0.4846, 0.6654]], "relaxed_in": "r²SCAN+rVV10", "starting_structure": "a measured one from the Crystallography Open Database"}, "values": {"electron_mass_mₑ": "over 50", "electron_masses_by_direction_mₑ": {"along [110]": "over 50", "at 16° from [1−1−1]": "over 50", "at 18° from [101]": "over 50"}, "electron_mass_within_layers_mₑ": "over 50", "electron_density_of_states_mass_mₑ": 14, "effective_density_of_conduction_states_at_300_K_per_cm3": 1.3e+21, "distance_to_the_next_conduction_band_of_its_spin_eV": 0.16, "hole_mass_mₑ": "over 50", "hole_masses_by_direction_mₑ": {"at 12° from [110]": "over 50", "at 17° from [1−10]": "over 50", "at 6° from the normal to the ab plane": "over 50"}, "hole_mass_within_layers_mₑ": "over 50", "hole_density_of_states_mass_mₑ": 19, "effective_density_of_valence_states_at_300_K_per_cm3": 2.1e+21, "distance_to_the_next_valence_band_of_its_spin_eV": 0.0}, "ground_state": {"method": "r²SCAN+rVV10", "program": "dft", "energy_above_hull_meV_per_atom": 210, "magnetic_order": "antiferromagnetic"}, "notes_on_the_results": {"notes": ["Electrons: 120 mₑ along [110], 5000 at 16° from [1−1−1] and 9400 at 18° from [101], with a harmonic mean of 360. Within the layers the mass runs from 120 mₑ along [110] to 8700 at 5° from the normal to the ab plane, with a harmonic mean of 240. Their density-of-states mass, with all bands and valleys, is 13.9 mₑ. At the edge's own wavevector, the next band of its spin lies 0.16 eV higher. Among the states within 0.1 eV of the edge, that vertical distance is no smaller.", "Holes: 72 mₑ at 12° from [110], 240 at 17° from [1−10] and 760 at 6° from the normal to the ab plane, with a harmonic mean of 150. Within the layers the mass runs from 74 mₑ along [110] to 700 at 5° from the normal to the ab plane, with a harmonic mean of 130. Their density-of-states mass, with all bands and valleys, is 19.1 mₑ. At the edge's own wavevector, the next band of its spin lies 0.01 eV lower. Among the states within 0.1 eV of the edge, that vertical distance falls to zero.", "The gap of these bands, 1.71 eV, is well under HSE06's, 4.05, but HSE06 can overstate the gaps of such compounds, so either may be the nearer.", "The magnetic cell is twice as large as the crystal's primitive cell. That folds the bands, so the next band can be the same one, brought from another wavevector.", "A check of the slopes at some points suggests that the interpolation makes the holes about 8% too heavy.", "The remaining notes are on the crystal's structure and ground state.", "Its volume ends 5% smaller than in the measured structure from which it began. The calculation leaves out thermal and zero-point expansion."], "on_the_method": {"known_error": "We have no test on magnets or on bands as narrow as its electrons' and holes', whose masses depend strongly on the functional, and whose real carriers often hop as small polarons."}}, "run_times": {"this_property": ["r²SCAN+rVV10 single point with band energies, 7 runs (122 atoms, 40 k-points, spin-polarised): from 67 s (bands at 1 k-point) to 11 min (bands at 160 k-points) on 16 vCPUs (AMD EPYC), summing to 39 min.", "BoltzTraP2, band interpolation and Boltzmann transport (122 atoms, 22 bands, 26 irreducible k-points): 4 s on 4 vCPUs (AMD EPYC).", "Together these used 10 vCPU-hours."]}}